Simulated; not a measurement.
{"formula": "Sc5CdZn4", "space_group": "P4/mmm", "property": "orbital make-up of the electronic states", "method": {"name": "r²SCAN, with Löwdin's projections of the states", "program": "our DFT code", "known_error": "In our tests on 61 crystals, our DFT code and VASP agreed within 0.05 eV on a centre and 1 point on a share nine times in ten, but another choice of orbitals often changes a share by 10 to 60% of itself, and typically moves a centre by 0.1 eV, or by 0.3 for an early metal's d and 0.7 for a metal's p."}, "notes": ["Our DFT code projects the states on free atoms' orbitals, made orthogonal by Löwdin's method, and our own script averages over energy, so counts and shares are approximate.", "A shell's centre is the mean energy of the middle 80% of its filled states, over all its element's atoms, and its marks are the means around their 10% and 90% points. Its count includes its share of the bonds, so a formally empty shell has one too.", "In our tests against measurement (in arXiv:1505.05245 and arXiv:2007.11150), r²SCAN put the d states of Zn and Cd 1.6 to 3.2 eV too high.", "Energies are from the Fermi level, and states are counted down to −17 eV. A shell may have gaps between its marks, so its centre is a mean and needn't be a level. Weight in a distant band can pull a mark far out, and the centre too.", "Densities of states are of both spins, and are converged to about 5%, except beside narrow peaks and in dips. Those at the Fermi level are averaged over about 0.1 eV, so beside a steep edge they take in its tail.", "The rest of the states lies in shells that aren't named, such as most elements' outer s, or in no orbital, as between the atoms. Most metals' empty p shells aren't projected on, so their neighbours' counts and shares take in part of that weight.", "The d shell of Sc is wide enough to take in part of the neighbours' states, so its weight in the filled states and at the Fermi level can be too high."], "structure": {"cell": {"a": 3.348, "c": 17.059}, "sites": [["Sc", "1a", 0, 0, 0], ["Sc", "2g", 0, 0, 0.1944], ["Sc", "2g", 0, 0, 0.3871], ["Cd", "1d", 0.5, 0.5, 0.5], ["Zn", "2h", 0.5, 0.5, 0.0976], ["Zn", "2h", 0.5, 0.5, 0.2905]], "relaxed_in": "r²SCAN", "starting_structure": "a calculated one from the Alexandria database"}, "values": {"filled_shells": {"Sc 3d": {"electrons_per_atom": 2.1, "centre_eV": -1.55, "lower_mark_eV": -4.6, "upper_mark_eV": -0.2}, "Cd 4d": {"electrons_per_atom": 9.9, "centre_eV": -9.01, "lower_mark_eV": -9.2, "upper_mark_eV": -8.8}, "Zn 3d": {"electrons_per_atom": 9.9, "centre_eV": -7.24, "lower_mark_eV": -7.4, "upper_mark_eV": -7.1}}, "states_at_the_fermi_level_per_eV_per_atom": 0.78, "mean_states_per_eV_per_atom_in_ranges_from_the_fermi_level": {"−1.5 to 0 eV": 0.67, "−0.3 to 0 eV": 0.67, "0 to 0.3 eV": 0.9, "0 to 1.5 eV": 0.87}, "shares_at_the_fermi_level_percent": {"Sc 3d": 79, "Zn 3d": 1, "the rest": 20}, "states_at_the_fermi_level_per_eV_per_atom_of_its_element": {"Sc 3d": 1.23, "Cd 4d": 0.019, "Zn 3d": 0.021}}, "ground_state": {"method": "r²SCAN", "program": "our DFT code", "energy_above_hull_meV_per_atom": 1, "magnetic_order": "none"}, "notes_on_the_results": {"notes": ["Within 1.5 eV of the Fermi level the density of states, per eV and atom and averaged over about 0.1 eV, is highest (1.28) at +1.20 eV. Within 1.5 eV of the Fermi level it is lowest (0.34) at +0.70 eV."]}, "run_times": {"this_property": ["Our DFT code, r²SCAN single point with density of states (10 atoms, 363 k-points, 1,600-point k-mesh for the density of states): 12 s on 16 vCPUs (AMD EPYC)."]}}